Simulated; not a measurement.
{"formula": "HfNi11P", "space_group": "C2/m", "property": "relaxed structure and formation energy", "method": {"name": "r²SCAN", "program": "dft", "known_error": "On magnetic metals in our tests, it missed measured formation enthalpies by 0.08 eV per atom and volumes by 2% on average. Its competing phases and elements may have used any of our builds. Put on one zero, their energies agreed within 0.13 meV per atom in nine of ten, but about one magnetic run in fifty ended in another state."}, "notes": ["A learned potential took the relaxation's first steps, and DFT finished it. No distortion of lower symmetry was looked for, except any that an order of spins or orbitals brings, so the crystal may be unstable against one.", "The values with spin–orbit coupling rest on a further run, with no atom moved and the spins started along c. All the others leave it out.", "The hull is built from a list of measured and predicted phases of these elements, in the same method. Most of those were relaxed by a learned potential and then loosely by DFT, which in a few left the potential's cell as it was.", "In our tests the cohesive energies of 22 transition metals missed by 0.4 eV per atom on average, and a compound carries its elements' errors in proportion.", "The states at the Fermi level are averaged over about 0.1 eV.", "A label such as Ni1 counts that element's sites, in the structure's order.", "The formation energy is relative to hcp Hf, ferromagnetic fcc Ni and black P (measured enthalpies usually start from red P or else from white P, which lies higher).", "Our list of phases has no other structure of this formula, so none was compared.", "r²SCAN can give a metal moments that are too large, or that the real one lacks, and can choose the wrong order."], "values": {"formation_energy_eV_per_atom": -0.225, "energy_above_hull_meV_per_atom": 67, "cohesive_energy_eV_per_atom": 4.91, "band_gap_eV": 0.0, "states_at_fermi_level_per_eV_per_atom": 1.01, "unenhanced_sommerfeld_coefficient_mJ_per_K2_per_mol_of_atoms": 2.39, "density_g_per_cm3": 9.69, "volume_Å3_per_atom": 11.27, "magnetic_order": "ferromagnetic", "kind_of_order_is_decided_in_this_method": true, "net_moment_μB_per_formula_unit": 3.61, "formation_energy_with_spin_orbit_eV_per_atom": -0.225, "band_gap_with_spin_orbit_eV": 0.0, "states_at_fermi_level_with_spin_orbit_per_eV_per_atom": 1.02, "dimensions_of_bonding": 3, "is_polar": false, "nearest_neighbours_Å": {"Ni–P": 2.21, "Ni–Ni": 2.28, "Hf–Ni": 2.82}, "neighbours": {"Hf": "18 Ni at 2.82 to 3.07 Å and 2 P at 3.11 Å", "Ni1": "2 P at 2.28 Å, 8 Ni (4 at 2.39 and 4 at 2.40 Å) and 2 Hf at 2.99 Å", "Ni2": "10 Ni at 2.28 to 2.43 Å and 2 Hf at 3.07 Å [icosahedron]", "Ni3": "1 P at 2.21 Å, 9 Ni at 2.34 to 2.57 Å and 2 Hf at 2.86 and 2.89 Å", "Ni4": "11 Ni at 2.39 to 2.82 Å, 1 P at 2.54 Å and 1 Hf at 2.82 Å", "P": "10 Ni (4 at 2.21, 2 at 2.28 and 4 at 2.54 Å) and 2 Hf at 3.11 Å [PNi₁₀Hf₂ icosahedron]"}, "lowest_mixture_of_other_formulas": [{"formula": "Ni", "share_of_atoms": 0.577}, {"formula": "HfNi4P2", "space_group": "P4_2/mnm", "share_of_atoms": 0.269, "formation_energy_eV_per_atom": -0.801, "structure_is_from": "the Materials Project"}, {"formula": "HfNi3", "space_group": "R-3m", "share_of_atoms": 0.154, "formation_energy_eV_per_atom": -0.498, "structure_is_from": "the Materials Project"}], "energy_above_that_mixture_meV_per_atom": 67}, "structure": {"cell": {"a": 4.565, "b": 11.379, "c": 5.971, "beta": 109.1}, "sites": [["Hf", "2a", 0, 0, 0], ["Ni", "2c", 0, 0, 0.5], ["Ni", "4e", 0.25, 0.25, 0], ["Ni", "8j", 0.0899, 0.3929, 0.2216], ["Ni", "8j", 0.1528, 0.1773, 0.3495], ["P", "2d", 0, 0.5, 0.5]], "relaxed_in": "r²SCAN", "before_relaxation": {"source": "a calculated one from the Alexandria database", "space_group": "C2/m", "cell": {"a": 4.614, "b": 11.475, "c": 6.041, "beta": 109.53}, "sites": [["Hf", "2a", 0, 0, 0], ["Ni", "2c", 0, 0, 0.5], ["Ni", "4e", 0.25, 0.25, 0], ["Ni", "8j", 0.0923, 0.3932, 0.221], ["Ni", "8j", 0.1588, 0.1757, 0.3496], ["P", "2d", 0, 0.5, 0.5]]}}, "run_times": {"relaxation_and_ground_state": ["The learned potential PET-OMat, first guess at the structure, which DFT may not use (13 atoms): 11 s on 4 vCPUs (AMD EPYC).", "r²SCAN single point, 2 runs (13 atoms): 14 s (240 k-points, light settings) and 24 s (80 k-points, spin-polarised) on 4 vCPUs (AMD EPYC).", "r²SCAN single point, 22 runs (spin-polarised): from 14 s (13 atoms, 240 k-points, light settings) to 1.9 min (26 atoms, 324 k-points) on 16 vCPUs, summing to 15 min.", "r²SCAN relaxation, 2 runs (spin-polarised, 5 steps): 32 s (13 atoms, 324 k-points) and 1.9 min (26 atoms, 128 k-points) on 16 vCPUs (AMD EPYC).", "r²SCAN single point with band energies, 2 runs (13 atoms, 648 k-points, bands at 219 k-points, spin-polarised): 38 to 52 s each on 16 vCPUs (AMD EPYC).", "r²SCAN single point with density of states (13 atoms, 160 k-points, 1,280-point k-mesh for the density of states, spin-polarised): 34 s on 16 vCPUs (AMD EPYC).", "r²SCAN+SOC single point with density of states (13 atoms, 160 k-points, 1,280-point k-mesh for the density of states): 3.5 min on 16 vCPUs (AMD EPYC).", "Together these used 6.1 vCPU-hours."]}}